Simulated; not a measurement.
{"formula": "Ag2BeSnS4", "space_group": "I-4", "property": "point defect", "of": {"defect": "Sn on Be's site"}, "method": {"name": "HSE06 supercell at one k-point, with the atoms held where r²SCAN left them after a search in PBEsol, and corrected for its size", "program": "VASP 6.6.1, with our DFT code for the band gap and the permittivities, and pydefect 0.10.1 for the correction"}, "notes": ["Charges from +2 to 0 were calculated, in a supercell of 48 atoms whose images lie 10.4 Å apart. There, at one mean-value k-point, away from Γ, VASP relaxed ten defect structures with PBEsol, and then, with r²SCAN, the best at each charge that the defect held. A relaxation stops, often at its first step in the second functional, once it is predicted to gain under 4 meV more in the first or 8 meV in the second, and that gain is counted. One that runs out of steps may have up to 50 meV left. The size correction (after Kumagai and Oba) uses a static permittivity of 9.5 to 9.7 by axis.", "VASP then ran HSE06 on three of the defect's structures and on the perfect cell, with the atoms held. Those are the states that were stable in r²SCAN or might become so, and the hybrid hasn't tested any other charge. The valence-band top is the perfect cell's highest level, moved by r²SCAN's step from its k-point to the true top, and the gap of 2.1 eV is HSE06's by our DFT code. These values leave out spin–orbit coupling, which hardly changes the ground state's gap.", "Only the nearest neighbours are listed, so longer bonds may be left out.", "The remaining notes are on the crystal's structure and ground state.", "r²SCAN puts Cu's and Ag's filled d levels too high, so such a compound's gap is typically 0.6 to 1.1 eV too narrow, and can close."], "caution": "Some of these results are doubtful; see the notes after them.", "structure": {"cell": {"a": 5.734, "c": 10.32}, "sites": [["Ag", "2a", 0, 0, 0], ["Ag", "2c", 0, 0.5, 0.25], ["Be", "2b", 0, 0, 0.5], ["Sn", "2d", 0, 0.5, 0.75], ["S", "8g", 0.2079, 0.2273, 0.6133]], "relaxed_in": "r²SCAN", "starting_structure": "a calculated one from the Alexandria database"}, "values": {"host_band_gap_eV": 2.08, "stable_charges": [2, 0], "further_charges_may_be_stable": true, "transition_levels": [{"charges": "+2/0", "above_valence_band_eV": 1.27, "below_conduction_band_eV": 0.81}]}, "ground_state": {"method": "r²SCAN", "program": "our DFT code", "energy_above_hull_meV_per_atom": 2, "magnetic_order": "none"}, "notes_on_the_results": {"notes": ["As the Fermi level rises through the gap, the defect's charge goes from +2 to 0. (+2/0) lies 1.27 eV above the valence-band top and 0.81 eV below the conduction-band bottom. It takes more than one electron at once, but there the charge +1 lies 0.04 eV higher, so near that a negative U isn't shown. No negative state was found to be stable in the gap.", "Counting from the valence-band top, the study from r²SCAN's energies, in the same gap, has (+2/0) at 1.18 eV.", "At a charge of +2, it has 4 S at 2.42 Å, where Be had 4 S at 2.12 Å. At a charge of 0, it has 4 S at 2.61 to 2.71 Å, where Be had 4 S at 2.12 Å, and lies 0.8 Å off the site, and one S atom has moved 1.0 Å away from the defect's site.", "No run was made at a negative charge, since the search stops where PBEsol shows no level of the defect's own for more electrons, so such a state isn't ruled out."], "on_the_method": {"known_error": "This sort of defect wasn't checked systematically, but donors' levels deeper than 0.1 eV were 0.3 eV from measured ones on average, and anion vacancies' 0.5 eV."}}, "run_times": {"this_property": ["Our DFT code, r²SCAN single point (8 atoms, 4×4×4 k-mesh): 7 s on 4 vCPUs (AMD EPYC).", "Our DFT code, HSE06 single point with band energies (8 atoms, 5×5×5 k-mesh, bands at 3 k-points): 65 s on 16 vCPUs (AMD EPYC).", "Our DFT code, r²SCAN single point with band energies (8 atoms, 5×5×5 k-mesh, bands at 4 k-points): 8 s on 4 vCPUs (AMD EPYC).", "Our DFT code, r²SCAN DFPT Γ-point phonons, permittivity and Born charges with their ground state (8 atoms, 128 k-points, further k-points of its own for the field's response): 47 s on 16 vCPUs (AMD EPYC).", "pydefect, finite-size charge corrections, 10 runs: 2 to 3 s each on 4 vCPUs (AMD EPYC), summing to 22 s.", "Its runs, timed or not, include those on the perfect crystal, and the semilocal search for the defect's structures."]}}